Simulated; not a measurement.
{"formula": "Ni3Sn4", "space_group": "C2/m", "property": "surface energy and work function", "of": {"face": "(1 0 0)", "termination": "half a plane of Ni, with Sn at 0.86 Å beneath it as cut"}, "method": {"name": "r²SCAN on a slab", "program": "dft", "known_error": "In our r²SCAN tests, work functions were 0.2 eV too low on average and up to 0.7 (37 faces of 16 crystals), and five elements' mean surface energies within 21% of measurement; compounds' are untested."}, "notes": ["The slab has no spin, so any moment that Ni would take up at the face is left out.", "The surface stress is rough: in our test on one face of a metal, it went from 0.8 to 1.9 N/m with the mesh and the thickness.", "The cut leaves half of one plane on each side, and a face that ends in a whole plane can have very different values.", "The cut breaks 14.2 Ni–Sn (2.53 to 2.61 Å), 9.5 Sn–Sn (2.95 to 3.28 Å) and 4.7 Ni–Ni (2.75 Å) bonds per nm², for the two new faces together.", "The slab is bare and stoichiometric. A learned potential (PET-OMat) chose its cut and starting positions, from which r²SCAN relaxed it. A reconstruction may have been missed, and no other thickness was tried.", "The values leave out spin–orbit coupling.", "The remaining notes are on the crystal's structure and ground state.", "r²SCAN puts grey tin, the reference for Sn, about 0.1 eV per atom too far below white tin, the metal (against the real difference in Mehl et al., arXiv:2010.07168). So a metal's formation energy can be about 0.1 eV too high for each Sn atom, as our fit to measured intermetallics also finds, with a wide scatter. That changes its energy above the hull only where elemental Sn is a competing phase."], "structure": {"cell": {"a": 12.183, "b": 4.059, "c": 5.2, "beta": 105.06}, "sites": [["Ni", "2a", 0, 0, 0], ["Ni", "4i", 0.2154, 0, 0.3364], ["Sn", "4i", 0.1722, 0, 0.8128], ["Sn", "4i", 0.4274, 0, 0.6864]], "relaxed_in": "r²SCAN", "starting_structure": "a measured one from the Crystallography Open Database", "slab": {"atoms": 42, "thickness_A": 17.6, "surface_cell": {"a": 5.2, "b": 8.12, "gamma": 90.0}}}, "values": {"surface_energy_J_per_m2": 1.15, "work_function_eV": 4.34, "tensile_surface_stress_averaged_over_directions_N_per_m": 0.8, "outer_atoms_move_out_from_slab_middle_A": {"Ni": -0.35}}, "ground_state": {"method": "r²SCAN", "program": "dft", "energy_above_hull_meV_per_atom": 7, "magnetic_order": "none"}, "notes_on_the_results": {"notes": ["Another cut of this face gives 1.13 J/m², as the mean of its two sides.", "Another cut of this face gives 1.16 J/m², as the mean of its two sides."]}, "run_times": {"this_property": ["The learned potential PET-OMat, first guess at the structure, which DFT may not use (7 atoms): 9 s on 4 vCPUs (AMD EPYC).", "The learned potential PET-OMat, screening and relaxations of candidate slabs, 3 runs (at most 112 atoms): from 28 s (1 face) to 3.0 min (16 faces) on 16 vCPUs, summing to 4.0 min.", "r²SCAN relaxation in a fixed cell, 5 runs (cell with vacuum): from 1.9 min (21 atoms, 63 k-points, 5 steps) to 27 min (42 atoms, 35 k-points, 5 steps) on 16 vCPUs, summing to 60 min.", "r²SCAN single point, 9 runs: from 28 s (7 atoms, 2,548 k-points) to 13 min (42 atoms, 77 k-points, cell with vacuum) on 16 vCPUs, summing to 25 min.", "Together these used 24 vCPU-hours.", "These runs were for 5 cuts of its faces together."]}}